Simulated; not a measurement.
{"formula": "LiPbPuO5", "space_group": "C2/c", "property": "band gap", "method": {"name": "HSE06, without phonons or spin–orbit coupling", "program": "dft", "known_error": "We have no test on such magnets, and in our tests on four magnetic dioxides of actinides HSE06 missed the measured gap by 0.3 eV on average."}, "notes": ["Spin–orbit coupling, which is left out, splits a partly filled f shell, and may change this gap markedly.", "Coordinates of k are in the reciprocal axes of the conventional cell.", "The remaining notes are on the crystal's structure and ground state.", "A partly filled 5f shell has several states in r²SCAN, and a calculation can end in one that is up to 0.1 eV per atom above the lowest, with another gap and another ranking of the magnetic orders.", "r²SCAN puts the filled 5f levels of plutonium too high and the empty ones too low, so the real gap may be much wider than r²SCAN's, as it was by 1.5 to 2 eV in our tests of three dioxides.", "r²SCAN can choose the wrong magnetic order, or give one to a crystal that really has none."], "caution": "The crystal's structure or ground state is in some doubt; see the notes after the results.", "values": {"band_gap_eV": 2.82, "gap_type": "direct", "valence_top_at": "zone-boundary point k = (0.5, 0.5, −0.5)", "conduction_bottom_at": "zone-boundary point k = (0.5, 0.5, −0.5)", "least_direct_gap_eV": 2.82, "band_gap_with_spin_orbit_eV": null}, "structure": {"cell": {"a": 7.086, "b": 9.461, "c": 8.023, "beta": 115.23}, "sites": [["Li", "4e", 0, 0.0539, 0.25], ["Pb", "4e", 0, 0.434, 0.25], ["Pu", "4c", 0.25, 0.25, 0], ["O", "4e", 0, 0.6782, 0.25], ["O", "8f", 0.0592, 0.1919, 0.0897], ["O", "8f", 0.2459, 0.445, 0.0932]], "relaxed_in": "r²SCAN", "starting_structure": "a calculated one from the Alexandria database"}, "ground_state": {"method": "r²SCAN", "program": "dft", "energy_above_hull_meV_per_atom": 48, "band_gap_eV": 1.69, "band_gap_with_spin_orbit_eV": 1.34, "magnetic_order": "antiferromagnetic"}, "notes_on_the_results": {"notes": ["HSE06 with spin–orbit coupling isn't set up here for magnets. The change that the coupling makes in r²SCAN would leave a gap of 2.47 eV, but what it does to this partly filled shell there needn't hold in HSE06.", "The remaining notes are on the crystal's structure and ground state.", "The ground state's moments on plutonium are the spins alone, without the orbital moments that spin–orbit coupling brings. The real moments on plutonium, and their order, may be quite different, or they may vanish."]}, "run_times": {"this_property": ["HSE06 single point with band energies, 2 runs (16 atoms, 30 k-points, spin-polarised): 5.2 min (bands at 9 k-points) and 9.4 min (bands at 7 k-points) on 16 vCPUs.", "PBEsol+U single point, 2 runs (16 atoms, 12 k-points, spin-polarised): 19 to 21 s each on 4 vCPUs (Intel Xeon).", "PBEsol+U search for the lowest filling of the orbitals (16 atoms, 12 k-points, spin-polarised, light settings): 17 s on 4 vCPUs (Intel Xeon).", "Together these used 4.0 vCPU-hours."]}}